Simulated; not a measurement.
{"formula": "VRuIrPt", "space_group": "Pmmm", "property": "plasma frequency and Fermi velocity", "method": {"name": "r²SCAN", "program": "The DFT code and BoltzTraP2 26.3.1", "known_error": "In our tests on 28 metals, its plasma frequencies missed the measured ones by 13% in the median and were mostly too high, most of all in the magnets Fe and FeSn, at 1.7 and 2.6 times the measured."}, "notes": ["BoltzTraP2 interpolated the bands from 559 irreducible k-points. The sums over the Fermi surface are at 300 K, without spin–orbit coupling. The plasma frequency is Drude's, unscreened. All electrons are taken to have one mean free path λ, which isn't calculated. Correlations that make electrons heavier are left out."], "structure": {"cell": {"a": 3.762, "b": 3.817, "c": 3.866}, "sites": [["V", "1a", 0, 0, 0], ["Ru", "1f", 0.5, 0.5, 0], ["Ir", "1d", 0.5, 0, 0.5], ["Pt", "1g", 0, 0.5, 0.5]], "relaxed_in": "r²SCAN", "starting_structure": "a calculated one from the Alexandria database"}, "values": {"plasma_frequency_eV": 5.48, "rms_fermi_velocity_1e5_m_per_s": 6.18, "resistivity_times_mean_free_path_1e-16_ohm_m2": 10.9, "lowest_plasma_frequency_eV": 5.11, "highest_plasma_frequency_eV": 5.89, "resistivity_times_mean_free_path_along_best_axis_1e-16_ohm_m2": 9.56, "resistivity_times_mean_free_path_along_worst_axis_1e-16_ohm_m2": 12.3}, "ground_state": {"method": "r²SCAN", "program": "dft", "energy_above_hull_meV_per_atom": 13, "magnetic_order": "none"}, "notes_on_the_results": {"notes": ["The plasma frequency is 5.89 eV along c, 5.41 along b and 5.11 along a, with a root mean square of 5.48. On their own k-mesh, these sums have 0.42 states per eV and atom at the Fermi level.", "The resistivity times λ is 9.56 × 10⁻¹⁶ Ω m² along c, 11.1 along b and 12.3 along a, with a harmonic mean of 10.9."]}, "run_times": {"this_property": ["r²SCAN single point with band energies, 3 runs (4 atoms, 784 k-points): from 9 s (bands at 225 k-points) to 12 s (bands at 320 k-points) on 4 vCPUs (AMD EPYC), summing to 32 s.", "BoltzTraP2, band interpolation and Boltzmann transport, 2 runs (4 atoms, 8 bands): 16 s (559 irreducible k-points) and 19 s (225 irreducible k-points) on 4 vCPUs (AMD EPYC).", "Together these used 4.5 vCPU-minutes."]}}